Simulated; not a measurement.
{"formula": "SeO2", "space_group": "P4_2/mbc", "property": "relaxed structure and ground state", "method": {"name": "PBEsol", "program": "VASP 6.6.1", "in_general": "The crystal is relaxed with density functional theory in VASP, a plane-wave PAW code, using PBEsol, a GGA functional, with spin. DFT starts from a learned potential's guess (PET-MAD or PET-OMat) where that lies near the starting structure, and from the starting structure too where the guess goes far. A few collinear magnetic orders are tried wherever a moment survives, and the relaxation keeps the starting symmetry unless such an order lowers it. All this is at 0 K, for perfectly ordered crystals, without zero-point energy, spin–orbit coupling, a Hubbard U or long-range dispersion forces. VASP gives the energies, forces and stresses, and our own optimiser moves the atoms and the cell, with the stress corrected for the finite cutoff."}, "values": {"volume_Å3_per_atom": 14.77, "density_g_per_cm3": 4.16, "formation_energy_eV_per_atom": -0.748, "band_gap_eV": 3.41, "least_direct_gap_eV": 3.73, "magnetic_order": "none"}, "structure": {"cell": {"a": 8.353, "c": 5.081}, "sites": [["Se", "8h", 0.1342, 0.2074, 0], ["O", "8g", 0.3629, 0.8629, 0.25], ["O", "8h", 0.0605, 0.8258, 0]], "relaxed_in": "PBEsol", "starting_structure": "a measured one from the Crystallography Open Database", "before_relaxation": {"space_group": "P4_2/mbc", "cell": {"a": 8.362, "c": 5.061}, "sites": [["Se", "8h", 0.1337, 0.2102, 0], ["O", "8g", 0.362, 0.862, 0.25], ["O", "8h", 0.0571, 0.8249, 0]]}}, "measured": ["Measured at 286 K: a = 8.362 Å and c = 5.061 Å (Ståhl et al., Zeitschrift für Kristallographie 202, 99, 1992; COD 9008418). The relaxed volume is 0.2% larger. In the measured cell, the relaxed fractional coordinates put every atom within 0.03 Å of its measured place."], "notes_on_the_results": {"notes": ["Relaxed SeO₂: space group P4_2/mbc, 24 atoms in the primitive cell, 14.77 Å³ per atom, 4.16 g/cm³", "Neighbours: Se has 3 O (1 at 1.65 and 2 at 1.82 Å) [SeO₃ trigonal pyramid]. O1 has 2 Se at 1.82 Å (121° apart). O2 has 1 Se at 1.65 Å.", "The strongest bonds, judged by their lengths, form chains, and the shortest contact between those is Se–O at 2.74 Å.", "Formation energy: −0.748 eV per atom, from trigonal Se (space group P3_121) and O₂ molecules.", "Magnetism: no moments survive from a start with parallel spins.", "Band gap (PBEsol): 3.41 eV, indirect, from Z to M. The least direct gap is 3.73 eV, at Z."]}, "run_times": {"this_calculation": ["VASP, PBEsol single point (24 atoms, 16 k-points, spin-polarised, light settings): 66 s on 32 vCPUs (Intel Xeon).", "The learned potential PET-OMat, finite-difference Hessian to precondition DFT's relaxation, 2 runs (24 atoms): 10 s each on 4 vCPUs (AMD EPYC).", "VASP, PBEsol relaxation, 2 runs (24 atoms): 90 s (54 k-points, 3 steps) and 4.1 min (16 k-points, 5 steps) on 32 vCPUs.", "VASP, PBEsol single point with band energies (24 atoms, 24 k-points, bands at 46 k-points): 92 s on 32 vCPUs (AMD EPYC).", "Together these used 4.4 vCPU-hours."]}}